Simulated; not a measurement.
{"formula": "CuFeV4O12", "space_group": "C2", "property": "piezoelectric response", "method": {"name": "r²SCAN+U (U = 2.5 eV on Fe and 1 eV on V), from the Berry phases and stresses of strained cells, the Born charges and the vibrations at Γ, at 0 K, with those charges from Berry phases, and with the electronic permittivity in HSE06, in its magnetic order", "program": "dft", "known_error": "In our tests of r²SCAN on three crystals like wurtzite, d₃₃ was 2 to 20% from the measured one, and a soft crystal's coefficients, or those whose electrons' and atoms' parts largely cancel, can be much further off; none of those tests was on a magnet."}, "notes": ["Perturbation theory here doesn't take r²SCAN with spin, so the electronic permittivity, on which k² and g rest in part, is HSE06's. In our tests HSE06's electronic permittivity was 5% below the measured one in MnO, and 7 to 25% below PBEsol+U's in four oxides.", "The coefficients are the independent ones of one domain, in Voigt's notation, with x along a and y in the plane of a and b. e is for a held strain, and d for a free crystal. Both change sign in the inverted crystal.", "The remaining notes are on the crystal's structure and ground state.", "r²SCAN binds monovalent Cu in oxides too weakly against divalent Cu and the metal, by about 0.1 eV for each Cu atom in our test against measurement. So it makes Cu₂O unstable against CuO and Cu, though the real one is stable.", "In our tests on oxides, the gap in r²SCAN with a U missed measured ones by 0.5 eV on average, and was about as often too wide as too narrow.", "r²SCAN+U can choose the wrong magnetic order, or give one to a crystal that really has none."], "caution": "The crystal's structure or ground state is in some doubt; see the notes after the results.", "values": {"largest_longitudinal_e_C_per_m2": 0.23, "largest_longitudinal_d_pC_per_N": 4.4, "largest_shear_d_pC_per_N": 5.8, "size_of_hydrostatic_d_pC_per_N": 0.8, "largest_longitudinal_g_mV_m_per_N": 44.3, "largest_thickness_coupling_k2_percent": 0.6, "largest_shear_thickness_coupling_k2_percent": 0.8, "largest_clamped_film_e31f_C_per_m2": 0.31, "largest_harvesting_figure_GPa": 0.96, "e_C_per_m2": {"e14": 0.08, "e16": -0.1, "e21": 0.18, "e22": -0.23, "e23": -0.01, "e25": 0.01, "e34": -0.11, "e36": -0.02}, "d_pC_per_N": {"d14": 3.0, "d16": -2.5, "d21": 3.3, "d22": -4.4, "d23": 0.3, "d25": -0.1, "d34": -4.0, "d36": -0.8}, "elastic_constants_GPa": {"C11": 117, "C12": 50.5, "C13": 50.9, "C22": 93.4, "C23": 47.4, "C33": 109, "C44": 27.2, "C55": 32.2, "C66": 37.0, "C15": 0.6, "C25": -3.8, "C35": -4.2, "C46": -1.2}}, "structure": {"cell": {"a": 9.907, "b": 8.884, "c": 5.794, "beta": 110.34}, "sites": [["Cu", "2a", 0, -0.0023, 0], ["Fe", "2b", 0, 0.8227, 0.5], ["V", "4c", 0.2002, 0.4965, 0.4894], ["V", "4c", 0.2062, 0.314, -0.0001], ["O", "4c", 0.1108, 0.8293, 0.8697], ["O", "4c", 0.1191, 0.9877, 0.4141], ["O", "4c", 0.1337, 0.4124, 0.1982], ["O", "4c", 0.141, 0.6744, 0.4713], ["O", "4c", 0.1451, 0.3928, 0.6984], ["O", "4c", 0.1541, 0.1384, 0.9838]], "relaxed_in": "r²SCAN+U (U = 2.5 eV on Fe and 1 eV on V)", "starting_structure": "a calculated one from the Materials Project"}, "ground_state": {"method": "r²SCAN+U", "program": "dft", "energy_above_hull_meV_per_atom": 19, "magnetic_order": "antiferromagnetic", "kind_of_order_is_decided_in_this_method": false}, "notes_on_the_results": {"notes": ["The longitudinal e is largest in size along b, at −0.23 C/m². Of that, −0.11 comes from the electrons with the atoms held, and −0.12 from the atoms' shifts, to which the vibration at 155 cm⁻¹ (47% O, 30% V and 17% Fe, by kinetic energy) gives −0.29.", "A plate's most nearly longitudinal thickness vibration has a coupling k² of up to 0.6%, with the plate's normal along b. Along it, the static permittivity with the cell held is 11.0, and the stiffness against stretching is 93 GPa. A shear thickness vibration's k² is up to 0.8%, with the normal along (x, y, z) = (−0.66, 0.56, 0.50). Its motion is along (x, y, z) = (0.58, 0.81, −0.08), with an e of 0.14 C/m² in size and a stiffness at zero field of 26.8 GPa. The static permittivity along that normal is 11.2.", "In a film that its substrate holds in the plane, the transverse coefficient e₃₁,f, which is the charge on its faces for a stretch in the plane, is up to 0.31 C/m² in size, with the film's normal along b. With that normal, e₃₁,f is +0.31 C/m² for a stretch along (x, y, z) = (1.00, 0.00, 0.02), against +0.11 for one across that. Of the +0.31, +0.21 comes from the electrons with the atoms held, and +0.10 from the atoms' shifts, to which the vibration at 871 cm⁻¹ (84% O and 15% V, by kinetic energy) gives +0.31. The harvesting figure e₃₁,f²/ε is up to 0.96 GPa, with the normal along b, where the film's relative permittivity is 11.0.", "In size, the largest longitudinal d is 4.4 pC/N, along b. The largest voltage coefficient g of a plate with electrodes on its faces, which is d over the free crystal's permittivity, both along its normal, is 44.3 mV m/N, along b. The largest shear coefficient of any cut is 5.8 pC/N in size, with the field along (x, y, z) = (−0.66, 0.73, 0.18), and the shear in a plane that contains the field. The hydrostatic coefficient, which is the polarisation that an equal pressure on all sides gives, is 0.8 pC/N in size. For a field along the polar axis, in whichever sense gives the larger result, the least of the three principal strain coefficients is −3.3 pC/N.", "For comparison, the crystal was relaxed again and calculated wholly in PBEsol, with a U of 3.5 eV on Fe and 2.4 eV on V. Its volume there is 0.1% smaller. Its gap on the k-mesh is then 0.36 eV. That gives a largest longitudinal e of 0.28 C/m² and d of 5.3 pC/N. That relaxation, and any run in PBEsol with phonons or Berry phases, count in this record's times, but not in its values.", "The remaining notes are on the crystal's structure and ground state.", "The magnetic order is undecided, since the lowest states are too close to rank with confidence.", "The gap depends on the order: in r²SCAN+U and on the same k-points, another state, with a net moment of 5.0 μB per formula unit, has a gap that is 0.17 eV narrower."]}, "run_times": {"this_property": ["r²SCAN+U finite-difference Γ-point phonons with their ground state (36 atoms, 84 k-points, spin-polarised): 4.2 h on 16 vCPUs (Intel Xeon).", "r²SCAN+U single point with Berry-phase polarisation, 64 runs (36 atoms, spin-polarised): from 74 s (140 k-points) to 8.6 min (200 k-points) on 16 vCPUs, summing to 3.7 h.", "HSE06 single point (36 atoms, 20 k-points, spin-polarised): 18 min on 16 vCPUs (AMD EPYC).", "HSE06 DFPT permittivity and Born charges with their ground state (36 atoms, 20 k-points, further k-points of its own for the field's response, spin-polarised): 25 min on 32 vCPUs (Intel Xeon).", "PBEsol+U single point, 2 runs (36 atoms, 24 k-points, spin-polarised): 39 to 40 s each on 4 vCPUs (Intel Xeon).", "PBEsol+U single point, 2 runs (36 atoms, spin-polarised): 20 s (84 k-points) and 64 s (128 k-points) on 16 vCPUs.", "PBEsol+U search for the lowest filling of the orbitals (36 atoms, 6 k-points, spin-polarised, light settings): 28 s on 4 vCPUs (Intel Xeon).", "PBEsol+U relaxation (36 atoms, 40 k-points, spin-polarised, 6 steps): 89 s on 16 vCPUs (Intel Xeon).", "PBEsol+U single point with band energies, 3 runs (36 atoms, 84 k-points, spin-polarised): from 37 s (bands at 19 k-points) to 4.0 min (bands at 103 k-points) on 16 vCPUs, summing to 5.3 min.", "PBEsol+U DFPT Γ-point phonons, permittivity and Born charges with their ground state (36 atoms, 84 k-points, further k-points of its own for the field's response, spin-polarised): 51 min on 16 vCPUs (Intel Xeon).", "PBEsol+U single point with Berry-phase polarisation, 9 runs (36 atoms, 200 k-points, spin-polarised): 69 s to 5.4 min each on 16 vCPUs, summing to 26 min.", "Together these used 167 vCPU-hours."]}}